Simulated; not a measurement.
{"formula": "KCaF3", "space_group": "Pnma", "property": "spin–orbit splittings at the band edges", "method": {"name": "r²SCAN with spin–orbit coupling", "program": "dft", "known_error": "In our tests on 11 semiconductors with no atom heavier than tellurium, r²SCAN's split-off energies were typically 5% under the measured ones (in Carrier and Wei, arXiv:cond-mat/0403409), while its gaps are usually too narrow, and its spin splittings have had only one test against measurement (Sakano et al., arXiv:1205.3005)."}, "notes": ["The bands, and so the gap, were made self-consistent with spin–orbit coupling, with no atom moved.", "The crystal has an inversion, which with time reversal keeps every level twofold, so no band's spins are split.", "Coordinates of k are in the reciprocal axes of the conventional cell.", "The remaining notes are on the crystal's structure and ground state.", "The gap of a halide in r²SCAN is typically 25 to 35% too narrow, by our tests."], "caution": "The crystal's structure or ground state is in some doubt; see the notes after the results.", "values": {"r²SCAN_gap_without_the_coupling_eV": 7.66, "r²SCAN_gap_with_the_coupling_eV": 7.66, "valence_top_at": "zone-boundary point k = (0.5, 0, 0.5)", "conduction_bottom_at": "Γ", "valence_spin_splitting_meV": 0, "valence_spin_splitting_coefficient_α_eV_Å": 0, "conduction_spin_splitting_meV": 0, "conduction_spin_splitting_coefficient_α_eV_Å": 0}, "measured": ["Measured: band gap 10.86 eV."], "structure": {"cell": {"a": 6.227, "b": 8.697, "c": 6.113}, "sites": [["K", "4c", 0.0422, 0.25, 0.4891], ["Ca", "4a", 0, 0, 0], ["F", "4c", 0.4719, 0.25, 0.5831], ["F", "8d", 0.2096, 0.5443, 0.708]], "relaxed_in": "r²SCAN", "starting_structure": "a calculated one from the Materials Project"}, "ground_state": {"method": "r²SCAN", "program": "dft", "energy_above_hull_meV_per_atom": 1, "magnetic_order": "none"}, "notes_on_the_results": {"notes": ["Without the coupling, neither edge is a threefold level that lies clear of the other bands, so no split-off energy is given.", "The remaining notes are on the crystal's structure and ground state.", "Learned potentials relaxed some other structures of this formula and put them higher, and DFT didn't calculate them, so one may still be lower."]}, "run_times": {"this_property": ["r²SCAN+SOC single point with band energies (20 atoms, 36 k-points, with a search for the band edges over many further k-points): 15 s on 16 vCPUs (AMD EPYC)."]}}